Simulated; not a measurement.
{"formula": "HoWO4Cl", "space_group": "C2/m", "property": "infrared spectrum", "method": {"name": "r²SCAN, from the harmonic vibrations at Γ and the Born charges", "program": "our DFT code", "known_error": "In our tests of r²SCAN on 200 measured infrared and Raman lines of 41 crystals, half of the frequencies were within 1.6% and nine in ten within 7%, soft ones worst, but no intensity was compared with a measurement; none of those tests used our PAW files with 4f in the core."}, "notes": ["By symmetry, the optical modes are 13Ag + 8Bg, seen in Raman spectra alone; and 7Au + 11Bu, seen in infrared spectra alone.", "Only a few kinds of bond are examined in naming a mode's motion, so it may also stretch others.", "The lines are at their harmonic, transverse frequencies. Stability away from Γ wasn't calculated. Intensities are areas, averaged over directions and for a mole of the formula as it's written. A relative one has the largest as 100, and is null where symmetry forbids the line. Brackets give the direction of the field that is absorbed. Only the main shares of the kinetic energy are given.", "The values leave out spin–orbit coupling.", "The remaining notes are on the crystal's structure and ground state.", "Ho is calculated as trivalent, with its 4f electrons held in the core, so their moment and levels are left out. Its PAW file is pslibrary's, regenerated with an added f projector that was set by agreement with VASP.", "The gap in r²SCAN is usually too narrow, but the 4f levels that are left out, above all Pr's and Tb's, can really lie inside a wide gap, and make the real one narrower still.", "The ground state's values with spin–orbit coupling are our DFT code's without it, plus the changes that VASP finds in r²SCAN, since our DFT code can't add it with our PAW files that hold 4f electrons in the core."], "caution": "Some of these results are doubtful; see the notes after them.", "structure": {"cell": {"a": 10.225, "b": 7.21, "c": 6.825, "beta": 107.63}, "sites": [["Ho", "4i", 0.2231, 0, 0.1132], ["W", "4i", 0.3631, 0, 0.7329], ["O", "4i", 0.297, 0, 0.4638], ["O", "4i", 0.4556, 0, 0.1937], ["O", "8j", 0.201, 0.3087, 0.1556], ["Cl", "4i", 0.0095, 0, 0.7648]], "relaxed_in": "r²SCAN", "starting_structure": "a calculated one from the Materials Project"}, "values": {"infrared_active_lines": 18, "strongest_line_cm-1": 788, "its_intensity_km_per_mol": 1323, "total_intensity_km_per_mol": 4828, "highest_polar_longitudinal_frequency_cm-1": 1009, "lines": [{"frequency_cm-1": 51, "symmetry": "Bg", "relative_intensity": null, "raman_active": true, "kinetic_energy": "Cl 69%, Ho 16%"}, {"frequency_cm-1": 68, "symmetry": "Au (∥ b)", "relative_intensity": 1, "raman_active": false, "kinetic_energy": "Cl 68%, O 19%"}, {"frequency_cm-1": 80, "symmetry": "Bg", "relative_intensity": null, "raman_active": true, "kinetic_energy": "W 54%, O 22%", "motion": "shifts WO₄ groups"}, {"frequency_cm-1": 85, "symmetry": "Ag", "relative_intensity": null, "raman_active": true, "kinetic_energy": "Ho 56%, W 35%"}, {"frequency_cm-1": 102, "symmetry": "Ag", "relative_intensity": null, "raman_active": true, "kinetic_energy": "O 45%, Ho 26%, W 18%"}, {"frequency_cm-1": 108, "symmetry": "Bg", "relative_intensity": null, "raman_active": true, "kinetic_energy": "O 47%, Ho 38%"}, {"frequency_cm-1": 112, "symmetry": "Ag", "relative_intensity": null, "raman_active": true, "kinetic_energy": "Ho 32%, W 32%, O 30%"}, {"frequency_cm-1": 123, "symmetry": "Bu (⊥ b)", "relative_intensity": 3, "raman_active": false, "kinetic_energy": "Cl 39%, W 25%, Ho 22%"}, {"frequency_cm-1": 133, "symmetry": "Au (∥ b)", "relative_intensity": 3, "raman_active": false, "kinetic_energy": "O 71%, Ho 18%", "motion": "turns WO₄ groups"}, {"frequency_cm-1": 147, "symmetry": "Au (∥ b)", "relative_intensity": 6, "raman_active": false, "kinetic_energy": "O 39%, Ho 38%, W 16%"}, {"frequency_cm-1": 148, "symmetry": "Bu (⊥ b)", "relative_intensity": 13, "raman_active": false, "kinetic_energy": "Ho 60%, W 29%"}, {"frequency_cm-1": 151, "symmetry": "Ag", "relative_intensity": null, "raman_active": true, "kinetic_energy": "Ho 49%, W 34%"}, {"frequency_cm-1": 158, "symmetry": "Ag", "relative_intensity": null, "raman_active": true, "kinetic_energy": "W 40%, O 32%, Ho 27%"}, {"frequency_cm-1": 175, "symmetry": "Bu (⊥ b)", "relative_intensity": 13, "raman_active": false, "kinetic_energy": "Cl 53%, Ho 34%"}, {"frequency_cm-1": 190, "symmetry": "Bg", "relative_intensity": null, "raman_active": true, "kinetic_energy": "O 74%", "motion": "turns WO₄ groups"}, {"frequency_cm-1": 208, "symmetry": "Bg", "relative_intensity": null, "raman_active": true, "kinetic_energy": "O 66%, Ho 18%, W 16%", "motion": "turns WO₄ groups"}, {"frequency_cm-1": 213, "symmetry": "Bu (⊥ b)", "relative_intensity": 11, "raman_active": false, "kinetic_energy": "Cl 79%"}, {"frequency_cm-1": 215, "symmetry": "Ag", "relative_intensity": null, "raman_active": true, "kinetic_energy": "Cl 76%, O 15%"}, {"frequency_cm-1": 227, "symmetry": "Au (∥ b)", "relative_intensity": 2, "raman_active": false, "kinetic_energy": "O 78%", "motion": "turns WO₄ groups"}, {"frequency_cm-1": 231, "symmetry": "Bu (⊥ b)", "relative_intensity": 1, "raman_active": false, "kinetic_energy": "O 95%", "motion": "turns WO₄ groups"}, {"frequency_cm-1": 236, "symmetry": "Ag", "relative_intensity": null, "raman_active": true, "kinetic_energy": "Cl 90%"}, {"frequency_cm-1": 263, "symmetry": "Au (∥ b)", "relative_intensity": 3, "raman_active": false, "kinetic_energy": "O 92%", "motion": "bends WO₄ groups"}, {"frequency_cm-1": 277, "symmetry": "Bu (⊥ b)", "relative_intensity": 7, "raman_active": false, "kinetic_energy": "O 88%", "motion": "bends WO₄ groups"}, {"frequency_cm-1": 301, "symmetry": "Bg", "relative_intensity": null, "raman_active": true, "kinetic_energy": "O 95%", "motion": "bends WO₄ groups"}, {"frequency_cm-1": 308, "symmetry": "Ag", "relative_intensity": null, "raman_active": true, "kinetic_energy": "O 89%", "motion": "bends WO₄ groups"}, {"frequency_cm-1": 336, "symmetry": "Bu (⊥ b)", "relative_intensity": 3, "raman_active": false, "kinetic_energy": "O 88%", "motion": "bends WO₄ groups"}, {"frequency_cm-1": 339, "symmetry": "Au (∥ b)", "relative_intensity": 0, "raman_active": false, "kinetic_energy": "O 98%", "motion": "bends WO₄ groups"}, {"frequency_cm-1": 340, "symmetry": "Bg", "relative_intensity": null, "raman_active": true, "kinetic_energy": "O 96%", "motion": "bends WO₄ groups"}, {"frequency_cm-1": 369, "symmetry": "Ag", "relative_intensity": null, "raman_active": true, "kinetic_energy": "O 95%", "motion": "bends WO₄ groups"}, {"frequency_cm-1": 388, "symmetry": "Bu (⊥ b)", "relative_intensity": 7, "raman_active": false, "kinetic_energy": "O 85%", "motion": "bends WO₄ groups"}, {"frequency_cm-1": 390, "symmetry": "Ag", "relative_intensity": null, "raman_active": true, "kinetic_energy": "O 91%", "motion": "bends WO₄ groups"}, {"frequency_cm-1": 788, "symmetry": "Au (∥ b)", "relative_intensity": 100, "raman_active": false, "kinetic_energy": "O 89%", "motion": "stretches W–O antisymmetrically"}, {"frequency_cm-1": 831, "symmetry": "Bu (⊥ b)", "relative_intensity": 88, "raman_active": false, "kinetic_energy": "O 89%", "motion": "stretches W–O antisymmetrically"}, {"frequency_cm-1": 835, "symmetry": "Bg", "relative_intensity": null, "raman_active": true, "kinetic_energy": "O 90%", "motion": "stretches W–O antisymmetrically"}, {"frequency_cm-1": 843, "symmetry": "Ag", "relative_intensity": null, "raman_active": true, "kinetic_energy": "O 90%", "motion": "stretches W–O antisymmetrically"}, {"frequency_cm-1": 868, "symmetry": "Ag", "relative_intensity": null, "raman_active": true, "kinetic_energy": "O 88%", "motion": "stretches W–O antisymmetrically"}, {"frequency_cm-1": 913, "symmetry": "Bu (⊥ b)", "relative_intensity": 97, "raman_active": false, "kinetic_energy": "O 91%", "motion": "stretches W–O antisymmetrically"}, {"frequency_cm-1": 995, "symmetry": "Bu (⊥ b)", "relative_intensity": 6, "raman_active": false, "kinetic_energy": "O 100%", "motion": "stretches W–O symmetrically"}, {"frequency_cm-1": 1004, "symmetry": "Ag", "relative_intensity": null, "raman_active": true, "kinetic_energy": "O 100%", "motion": "stretches W–O symmetrically"}]}, "ground_state": {"method": "r²SCAN", "program": "our DFT code", "energy_above_hull_meV_per_atom": 0, "magnetic_order_without_4f_moments": "none"}, "notes_on_the_results": {"notes": ["The second strongest line, at 913 cm⁻¹, is 97% as strong as the strongest, so a small error could make them change places.", "The Born charges, as means over directions and each element's atoms, are 4.46 for Ho, 4.32 for W, −1.90 for O and −1.18 for Cl. A line's dipole needn't follow from the mean Born charges, since their principal values run from −4.03 to −0.70 for O and from −1.71 to −0.76 for Cl."]}, "run_times": {"this_property": ["Our DFT code, r²SCAN DFPT Γ-point phonons, permittivity and Born charges with their ground state (14 atoms, 48 k-points): 6.3 min on 16 vCPUs (AMD EPYC)."]}}